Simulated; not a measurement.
{"molecule": "Zr(NCO)(OMe)3", "what": "How (isocyanato)trimethoxozirconium ionises, takes up an electron and breaks into ions, in the gas", "formula": "C4H9NO4Zr", "ligands": {"NCO": "isocyanato", "OMe": "methoxo"}, "about": "Each species is calculated as one molecule in vacuum, in its lowest form found. Molecules are chosen to fill series, and some have never been made.", "series": ["The ions of Zr(OMe)3X, in the gas", "The ions of Zr(NCO)X3, in the gas", "The ions of Zr(NCO)₄₋ₙ(OMe)ₙ, in the gas", "Ions by the loss of X from Zr(OMe)3X, in the gas", "Ions by the loss of NCO from Zr(NCO)X3, in the gas", "Ions by the loss of OMe from Zr(OMe)3X, in the gas", "Ions by the loss of X from Zr(NCO)X3, in the gas"], "method": {"program": "PySCF 2.15.1, with density fitting. Our own code converges most of its orbitals, by direct minimisation, moves the atoms, and does some of its sums in a faster order.", "structures": "Relaxed in ωB97X-D3(BJ) and def2-TZVP (def2-SVP on C and H past 12 atoms), with core potentials beyond Kr, and with diffuse s and p functions for an anion. Differences of its forces gave the harmonic vibrations. Hirshfeld's charges and spins rest on spherical, spin-restricted Hartree–Fock atoms in their ground configurations, with fractional fillings.", "search": "A neutral's shapes, conformers and spins were searched with the learned potential OrbMol-v2, and then with DFT. Each ion was relaxed in its likely spins, first in def2-SVP, from the neutral's structure, from forms that the potential proposed and, with up to 8 atoms, from stretched and bent ones. It's the lowest form that any start reached, even if its bonds changed. Other isomers weren't searched for, and may lie lower.", "energies": "Differences of single points on those structures, with all electrons and scalar relativity (X2C), in x2c-TZVPPall with diffuse s, p and d functions (on H, x2c-TZVPall with a diffuse s). Each electronic state is the lowest found in ωB97X-D3(BJ), and the other methods start from it. Open shells are unrestricted, and so is a singlet where that was found to lower it. The main method is ωB97M-V, whose VV10 term is added after convergence, and B2GP-PLYP is a double hybrid. Each species has the spin that is lowest in ωB97M-V, unless all three other functionals put another lower. PBE0, and r²SCAN more so, tend to spread a hole or an extra electron too widely, which makes such ions too stable. An anion counts only if it holds its electron, in ωB97M-V and at its own structure, since the energy of one that doesn't depends on the basis.", "shared_terms": "Every method's value includes the same spin–orbit shift, from two-component X2C with Boettger's screening, in a split-valence basis, with 30% exact and 70% non-collinear Slater exchange, whose spin part is scaled where a transition metal's spin would otherwise change. In tests that scaling itself lowered a state by up to 0.14 eV (2% of an ionisation energy), and which states had it isn't recorded. The shift can also miss much of a degenerate level's lowering, which matters most in small radicals of heavy metals. Adiabatic values and thresholds are for 0 K, with the same unscaled zero-point energies. Vertical ones have none. An affinity is positive where the anion lies below the neutral.", "neutrals_whose_search_was_refined_in_PBE0-D3(BJ)_in_dft": ["Zr(NCO)(OMe)3", "Zr(OMe)3", "NCO", "OCH3"]}, "checks_against_measurements": ["On 24 measured vertical ionisation energies of transition metals' compounds (d⁰ and d¹⁰ halides and oxides, metallocenes and two carbonyls), ωB97M-V is off by a mean of 0.22 eV (2.3%), which passes the limit of 5% that was set beforehand, as do its trends. It had no case like this one, so this counts as unchecked.", "On 23 measured adiabatic ionisation energies of transition metals' compounds (small oxides, carbonyls, Cp compounds and three monofluorides), ωB97M-V is off by a mean of 0.22 eV (2.9%), which passes the limit of 5% that was set beforehand, as do its trends. It had no case like this one, so this counts as unchecked.", "On 36 measured adiabatic electron affinities of transition metals' compounds (mostly oxides and carbonyls, with only two halides), ωB97M-V is off by a mean of 0.20 eV (9.8%), which passes the limit of 12% that was set beforehand, as do its trends. It had no case like this one, so this counts as unchecked.", "On 14 measured vertical detachment energies (two thirds of them of metal halides' closed-shell anions), ωB97M-V is off by a mean of 0.13 eV (2.7%), but that is too few to judge. It gave no value for 1 more. Its mean signed error is -2.0%, and its largest is 0.22 eV. Its differences between related molecules are 17% off, and 5 of the 5 that are clearly not zero have the right sign. The other methods' mean errors are PBE0-D3(BJ) 11.1% on 14, r²SCAN-D4 15.0% on 14, B2GP-PLYP-D3(BJ) 5.4% on 14, CCSD(T) 1.2% on 14.", "On 16 measured thresholds of dissociative ionisation (of halomethanes, three hydrides and three carbonyls), ωB97M-V is off by a mean of 0.25 eV (2.1%), which passes the limit of 3% that was set beforehand, as do its trends. It had no case like this one, so this counts as unchecked.", "Vertical affinities and the other thresholds have no check of their own."], "check_of_the_search": "120 of these molecules, of up to 25 atoms, were drawn at random and calculated again from other starts, with twice the search. Of 63 main-group ones, 59 kept their ionisation energies and adiabatic affinity within 0.05 eV (about 0.5% of an ionisation energy), and in 1 a value changed by over 0.2 eV or only one search found the ion. Of 57 with a transition metal, 54 kept their ionisation energies and adiabatic affinity within 0.05 eV (about 0.5% of an ionisation energy), and in none a value changed by over 0.2 eV or only one search found the ion.", "check_in_a_second_code": "Psi4 1.11 repeated ωB97M-V's single points for 56 small molecules drawn at random, from its own first guess and with no search for the electronic state. Of 99 adiabatic ionisation energies and affinities, 88 agree within 0.02 eV (about 0.2% of an ionisation energy, or 1% of an affinity), and 9 differ by over 0.1 eV. In 8 of those Psi4's total energies are the higher, as they would be if it stopped in a higher state. The median difference is 0.3 meV. ", "doubts": ["Some of these results are doubtful; see the notes after them."], "ionisation": {"vertical_ionisation_energy": {"eV": {"ωB97M-V": 10.09, "PBE0-D3(BJ)": 9.51, "r²SCAN-D4": 9.02, "B2GP-PLYP-D3(BJ)": 10.18}, "agreement": "They agree on its sign, and span 1.16 eV (11% of ωB97M-V's).", "of_which_eV": {"spin–orbit": 0.0}}, "adiabatic_ionisation_energy": {"eV": {"ωB97M-V": 9.44, "PBE0-D3(BJ)": 9.26, "r²SCAN-D4": 9.1, "B2GP-PLYP-D3(BJ)": 9.5}, "agreement": "They agree on its sign, and span 0.40 eV (4% of ωB97M-V's).", "of_which_eV": {"zero-point": -0.07, "spin–orbit": 0.0}}, "the_ion's_relaxation_from_the_neutral's_structure_in_ωB97M-V_eV": -0.58, "the_orbital_that_is_emptied_in_ωB97M-V": {"percent_on": {"O 2p": 47, "N 2p": 44}, "rms_radius_Å": 2.4, "without_that_electron_it_is_a": "doublet"}}, "attachment": {"adiabatic_electron_affinity": {"eV": {"ωB97M-V": 0.04, "PBE0-D3(BJ)": 0.05, "r²SCAN-D4": 0.13, "B2GP-PLYP-D3(BJ)": -0.04}, "agreement": "They leave its sign open, as one is within 0.05 eV of zero, and span 0.17 eV.", "of_which_eV": {"zero-point": 0.07, "spin–orbit": 0.0}}, "anion's_vertical_detachment_energy": {"eV": {"ωB97M-V": 1.43, "PBE0-D3(BJ)": 1.45, "r²SCAN-D4": 1.42, "B2GP-PLYP-D3(BJ)": 1.37}, "agreement": "They agree on its sign, and span 0.08 eV (6% of ωB97M-V's).", "of_which_eV": {"spin–orbit": 0.0}}, "the_extra_electron's_orbital_in_the_relaxed_anion_in_ωB97M-V": {"percent_on": {"Zr 4d": 62, "Zr 5s": 28, "O 2p": 5}, "rms_radius_Å": 1.9, "without_that_electron_it_is_a": "singlet"}, "notes": ["At the neutral's structure, Zr(NCO)(OMe)3⁻ isn't bound in these calculations, so no vertical affinity is given.", "With its dipole of 4.9 D in ωB97M-V, the neutral may hold an electron very weakly at its own structure, farther out than these bases reach."]}, "breaking": {"a_threshold_is": "The least energy that an electron has to bring, for two parts at rest in their lowest forms. An ion can appear later than that, since no barrier or rate of breaking is calculated, and attachment happens only at the molecule's resonances, which aren't calculated either. A negative threshold means that the step gives out energy. To break a bond into neutrals or an ion pair, an electron usually has to excite the molecule first, which can take several eV more than the energy given. Only the breaks that are listed were calculated, and another, such as one within a ligand or the loss of H2 or HX, may need less.", "breaks": [{"parts": [{"species": "Zr(OMe)3", "name": "trimethoxozirconium", "spins": {"Zr(OMe)3": "doublet", "Zr(OMe)3⁺": "singlet", "Zr(OMe)3⁻": "singlet"}, "in_ωB97M-V_eV": {"adiabatic ionisation energy": 5.87, "adiabatic electron affinity": 0.25}}, {"species": "NCO", "name": "the neutral radical of the isocyanato ligand", "spins": {"NCO": "doublet", "NCO⁺": "triplet", "NCO⁻": "singlet"}, "in_ωB97M-V_eV": {"adiabatic ionisation energy": 11.67, "adiabatic electron affinity": 3.48}}], "thresholds": [{"bond dissociation energy at 0 K": "Zr(NCO)(OMe)3 → Zr(OMe)3 + NCO", "eV": {"ωB97M-V": 5.23, "PBE0-D3(BJ)": 5.18, "r²SCAN-D4": 5.1, "B2GP-PLYP-D3(BJ)": 5.41}, "agreement": "They agree on its sign, and span 0.31 eV (6% of ωB97M-V's).", "of_which_eV": {"zero-point": -0.09, "spin–orbit": 0.0}}, {"dissociative ionisation": "e⁻ + Zr(NCO)(OMe)3 → Zr(OMe)3⁺ + NCO + 2 e⁻", "eV": {"ωB97M-V": 11.1, "PBE0-D3(BJ)": 11.05, "r²SCAN-D4": 10.97, "B2GP-PLYP-D3(BJ)": 11.23}, "agreement": "They agree on its sign, and span 0.26 eV (2% of ωB97M-V's).", "of_which_eV": {"zero-point": -0.05, "spin–orbit": 0.0}, "dissociation_energy_of_Zr(NCO)(OMe)3⁺_into_these_in_ωB97M-V_eV": 1.66}, {"dissociative ionisation": "e⁻ + Zr(NCO)(OMe)3 → Zr(OMe)3 + NCO⁺ + 2 e⁻", "eV": {"ωB97M-V": 16.9, "PBE0-D3(BJ)": 16.9, "r²SCAN-D4": 16.84, "B2GP-PLYP-D3(BJ)": 17.12}, "agreement": "They agree on its sign, and span 0.28 eV (2% of ωB97M-V's).", "of_which_eV": {"zero-point": -0.12, "spin–orbit": 0.0}, "dissociation_energy_of_Zr(NCO)(OMe)3⁺_into_these_in_ωB97M-V_eV": 7.46}, {"dissociative attachment": "e⁻ + Zr(NCO)(OMe)3 → Zr(OMe)3⁻ + NCO", "eV": {"ωB97M-V": 4.97, "PBE0-D3(BJ)": 4.97, "r²SCAN-D4": 4.94, "B2GP-PLYP-D3(BJ)": 5.11}, "agreement": "They agree on its sign, and span 0.17 eV (3% of ωB97M-V's).", "of_which_eV": {"zero-point": -0.16, "spin–orbit": 0.0}, "dissociation_energy_of_Zr(NCO)(OMe)3⁻_into_these_in_ωB97M-V_eV": 5.02}, {"dissociative attachment": "e⁻ + Zr(NCO)(OMe)3 → Zr(OMe)3 + NCO⁻", "eV": {"ωB97M-V": 1.74, "PBE0-D3(BJ)": 1.77, "r²SCAN-D4": 1.75, "B2GP-PLYP-D3(BJ)": 1.82}, "agreement": "They agree on its sign, and span 0.08 eV (5% of ωB97M-V's).", "of_which_eV": {"zero-point": -0.07, "spin–orbit": 0.0}, "dissociation_energy_of_Zr(NCO)(OMe)3⁻_into_these_in_ωB97M-V_eV": 1.79}, {"ion pair": "e⁻ + Zr(NCO)(OMe)3 → Zr(OMe)3⁺ + NCO⁻ + e⁻", "eV": {"ωB97M-V": 7.62, "PBE0-D3(BJ)": 7.64, "r²SCAN-D4": 7.62, "B2GP-PLYP-D3(BJ)": 7.64}, "agreement": "They agree on its sign, and span 0.02 eV (0% of ωB97M-V's).", "of_which_eV": {"zero-point": -0.03, "spin–orbit": 0.0}}]}, {"parts": [{"species": "Zr(NCO)(OMe)2", "name": "(isocyanato)dimethoxozirconium", "spins": {"Zr(NCO)(OMe)2": "doublet", "Zr(NCO)(OMe)2⁺": "singlet", "Zr(NCO)(OMe)2⁻": "singlet"}, "in_ωB97M-V_eV": {"adiabatic ionisation energy": 6.37, "adiabatic electron affinity": 0.65}}, {"species": "OCH3", "name": "methoxy radical", "spins": {"OCH3": "doublet", "OCH3⁺": "singlet", "OCH3⁻": "singlet"}, "in_ωB97M-V_eV": {"adiabatic ionisation energy, to OCH3⁺ (rearranged)": 7.17, "adiabatic electron affinity": 1.46}, "notes": ["OCH3⁺ has 1 stretched or broken C–H bond (1.89 Å) and 1 new O–H contact at a bonding distance (0.98 Å).", "In the search's def2-SVP, the lowest form with the neutral's bonds is a triplet 3.5 eV higher, which may not be a minimum."]}], "thresholds": [{"bond dissociation energy at 0 K": "Zr(NCO)(OMe)3 → Zr(NCO)(OMe)2 + OCH3", "eV": {"ωB97M-V": 4.88, "PBE0-D3(BJ)": 4.72, "r²SCAN-D4": 4.69, "B2GP-PLYP-D3(BJ)": 5.0}, "agreement": "They agree on its sign, and span 0.31 eV (6% of ωB97M-V's).", "of_which_eV": {"zero-point": -0.14, "spin–orbit": 0.0}}, {"dissociative ionisation": "e⁻ + Zr(NCO)(OMe)3 → Zr(NCO)(OMe)2⁺ + OCH3 + 2 e⁻", "eV": {"ωB97M-V": 11.25, "PBE0-D3(BJ)": 11.07, "r²SCAN-D4": 11.01, "B2GP-PLYP-D3(BJ)": 11.32}, "agreement": "They agree on its sign, and span 0.31 eV (3% of ωB97M-V's).", "of_which_eV": {"zero-point": -0.1, "spin–orbit": 0.0}, "dissociation_energy_of_Zr(NCO)(OMe)3⁺_into_these_in_ωB97M-V_eV": 1.81}, {"dissociative ionisation": "e⁻ + Zr(NCO)(OMe)3 → Zr(NCO)(OMe)2 + OCH3⁺ (rearranged) + 2 e⁻", "eV": {"ωB97M-V": 12.05, "PBE0-D3(BJ)": 12.09, "r²SCAN-D4": 12.13, "B2GP-PLYP-D3(BJ)": 12.17}, "agreement": "They agree on its sign, and span 0.12 eV (1% of ωB97M-V's).", "of_which_eV": {"zero-point": -0.03, "spin–orbit": 0.0}, "dissociation_energy_of_Zr(NCO)(OMe)3⁺_into_these_in_ωB97M-V_eV": 2.62}, {"dissociative attachment": "e⁻ + Zr(NCO)(OMe)3 → Zr(NCO)(OMe)2⁻ + OCH3", "eV": {"ωB97M-V": 4.23, "PBE0-D3(BJ)": 4.18, "r²SCAN-D4": 4.2, "B2GP-PLYP-D3(BJ)": 4.34}, "agreement": "They agree on its sign, and span 0.16 eV (4% of ωB97M-V's).", "of_which_eV": {"zero-point": -0.19, "spin–orbit": 0.0}, "dissociation_energy_of_Zr(NCO)(OMe)3⁻_into_these_in_ωB97M-V_eV": 4.27}, {"dissociative attachment": "e⁻ + Zr(NCO)(OMe)3 → Zr(NCO)(OMe)2 + OCH3⁻", "eV": {"ωB97M-V": 3.42, "PBE0-D3(BJ)": 3.35, "r²SCAN-D4": 3.3, "B2GP-PLYP-D3(BJ)": 3.5}, "agreement": "They agree on its sign, and span 0.20 eV (6% of ωB97M-V's).", "of_which_eV": {"zero-point": -0.17, "spin–orbit": 0.0}, "dissociation_energy_of_Zr(NCO)(OMe)3⁻_into_these_in_ωB97M-V_eV": 3.46}, {"ion pair": "e⁻ + Zr(NCO)(OMe)3 → Zr(NCO)(OMe)2⁺ + OCH3⁻ + e⁻", "eV": {"ωB97M-V": 9.79, "PBE0-D3(BJ)": 9.69, "r²SCAN-D4": 9.62, "B2GP-PLYP-D3(BJ)": 9.82}, "agreement": "They agree on its sign, and span 0.20 eV (2% of ωB97M-V's).", "of_which_eV": {"zero-point": -0.13, "spin–orbit": 0.0}}]}], "notes": ["In ωB97M-V the lowest dissociative ionisation here is e⁻ + Zr(NCO)(OMe)3 → Zr(OMe)3⁺ + NCO + 2 e⁻, at 11.10 eV. It's the lowest in the other methods too.", "In ωB97M-V the lowest dissociative attachment here is e⁻ + Zr(NCO)(OMe)3 → Zr(OMe)3 + NCO⁻, at 1.74 eV. It's the lowest in the other methods too."]}, "structures": [{"species": "Zr(NCO)(OMe)3", "spin": "singlet", "in_ωB97X-D3(BJ)": {"parts": [{"part": "Zr", "count": 1, "Hirshfeld_charge_e": 0.9}, {"part": "NCO", "count": 1, "distances_Å": {"Zr–N": 2.086}, "Hirshfeld_charge_e": -0.34}, {"part": "OMe", "count": 3, "distances_Å": {"Zr–O": 1.915}, "Hirshfeld_charge_e": -0.19}], "angles_degrees": {"N–Zr–O": [109], "O–Zr–O": [110]}, "zero_point_energy_eV": 3.76, "atoms_Å": "Zr 0.000 0.000 0.000; O -3.512 -0.739 2.647; C -2.586 -0.539 1.950; N -1.643 -0.334 1.241; C -0.325 -1.634 -2.861; O -0.245 -0.973 -1.631; H -0.315 -0.909 -3.694; H 0.527 -2.324 -2.988; H -1.259 -2.219 -2.920; C 2.802 -1.016 1.441; O 1.585 -0.603 0.890; H 3.494 -0.161 1.542; H 3.280 -1.779 0.802; H 2.640 -1.452 2.442; C 0.325 3.220 -0.698; O 0.129 1.875 -0.369; H 0.277 3.364 -1.792; H -0.454 3.845 -0.230; H 1.311 3.567 -0.343"}}, {"species": "Zr(NCO)(OMe)3⁺", "spin": "doublet", "⟨S²⟩_in_ωB97M-V": 0.75, "starts_relaxed": {"by the learned potential": 36, "by DFT": 3}, "in_ωB97X-D3(BJ)": {"parts": [{"part": "Zr", "count": 1, "Hirshfeld_charge_e": 0.99, "Hirshfeld_spin": 0.01}, {"part": "NCO", "count": 1, "distances_Å": {"Zr–N": 2.022}, "Hirshfeld_charge_e": -0.21, "Hirshfeld_spin": 0.0}, {"part": "OMe", "count": 1, "distances_Å": {"Zr–O": 2.222}, "Hirshfeld_charge_e": 0.37, "Hirshfeld_spin": 0.96}, {"part": "OMe", "count": 2, "distances_Å": {"Zr–O": 1.874}, "Hirshfeld_charge_e": -0.07, "Hirshfeld_spin": 0.01}], "angles_degrees": {"N–Zr–O": [102, 114], "O–Zr–O": [105, 106, 115]}, "zero_point_energy_eV": 3.693, "atoms_Å": "Zr 0.000 0.000 0.000; O -3.787 -0.832 2.039; C -2.810 -0.655 1.439; N -1.794 -0.478 0.799; C -0.982 -1.822 -2.613; O -0.062 -1.070 -1.947; H -1.935 -1.964 -2.083; H -1.109 -1.367 -3.627; H -0.486 -2.787 -2.885; C 2.571 -1.075 1.741; O 1.457 -0.722 0.931; H 3.211 -0.195 1.896; H 3.147 -1.863 1.233; H 2.212 -1.451 2.710; C 0.385 3.209 -0.591; O 0.163 1.811 -0.453; H 0.419 3.462 -1.661; H -0.438 3.758 -0.111; H 1.340 3.481 -0.119"}}, {"species": "Zr(NCO)(OMe)3⁻", "spin": "doublet", "⟨S²⟩_in_ωB97M-V": 0.75, "starts_relaxed": {"by the learned potential": 36, "by DFT": 3}, "in_ωB97X-D3(BJ)": {"parts": [{"part": "Zr", "count": 1, "Hirshfeld_charge_e": 0.57, "Hirshfeld_spin": 0.86}, {"part": "NCO", "count": 1, "distances_Å": {"Zr–N": 2.218}, "Hirshfeld_charge_e": -0.54, "Hirshfeld_spin": 0.04}, {"part": "OMe", "count": 2, "distances_Å": {"Zr–O": 2.005}, "Hirshfeld_charge_e": -0.35, "Hirshfeld_spin": 0.03}, {"part": "OMe", "count": 1, "distances_Å": {"Zr–O": 1.982}, "Hirshfeld_charge_e": -0.34, "Hirshfeld_spin": 0.04}], "angles_degrees": {"N–Zr–O": [87, 153], "O–Zr–O": [100, 101, 145]}, "zero_point_energy_eV": 3.688, "atoms_Å": "Zr 0.000 0.000 0.000; O -4.563 0.391 0.477; C -3.373 0.285 0.354; N -2.199 0.179 0.230; C -1.301 -2.002 -2.152; O -0.363 -1.522 -1.254; H -1.125 -1.617 -3.179; H -1.267 -3.110 -2.211; H -2.333 -1.716 -1.863; C 2.901 -0.842 1.400; O 1.816 -0.476 0.633; H 3.566 0.023 1.608; H 3.516 -1.615 0.893; H 2.593 -1.260 2.381; C -0.662 3.147 -0.061; O 0.071 1.996 0.175; H -0.482 3.549 -1.081; H -1.753 2.970 0.037; H -0.389 3.949 0.657"}}], "notes_on_the_results": {"doubts": ["In r²SCAN-D4 the adiabatic ionisation energy is above the vertical one, by up to 0.15 eV in electronic energy, which a method's own lowest structures and states couldn't give. These are single points on ωB97X-D3(BJ)'s, so at least one of the two values is poor there."]}, "run_times": ["ωB97X-D3(BJ) relaxations of a neutral species, with its vibrations, and its single points in four functionals and with spin–orbit coupling, and its ions at that structure, its Hartree–Fock orbitals and its dipole in small fields, in PySCF (19 atoms): 570 s on 16 vCPUs (AMD EPYC).", "search over the ions' shapes, conformers and spins, with the learned potential OrbMol-v2, 5 runs (3 to 19 atoms): 12 to 124 s each on 4 vCPUs (AMD EPYC).", "ωB97X-D3(BJ) relaxations of a cation, with its vibrations, and its single points in four functionals and with spin–orbit coupling, in PySCF (19 atoms): 1,474 s on 16 vCPUs (AMD EPYC).", "ωB97X-D3(BJ) relaxations of an anion, with its vibrations, and its single points in four functionals and with spin–orbit coupling, in PySCF (19 atoms): 1,822 s on 16 vCPUs (Intel Xeon).", "ωB97X-D3(BJ) relaxations of a neutral species, with its vibrations, and its single points in four functionals and with spin–orbit coupling, and its ions at that structure, its Hartree–Fock orbitals and its dipole in small fields, in PySCF, 2 runs (14 to 16 atoms): 850 to 921 s each on 8 vCPUs (AMD EPYC).", "ωB97X-D3(BJ) relaxations of a cation, with its vibrations, and its single points in four functionals and with spin–orbit coupling, in PySCF, 2 runs (14 to 16 atoms): 393 to 540 s each on 8 vCPUs (AMD EPYC).", "ωB97X-D3(BJ) relaxations of an anion, with its vibrations, and its single points in four functionals and with spin–orbit coupling, in PySCF, 2 runs (14 to 16 atoms): 777 to 1,268 s each on 8 vCPUs (AMD EPYC, Intel Xeon).", "ωB97X-D3(BJ) relaxations of a neutral species, with its vibrations, and its single points in four functionals and with spin–orbit coupling, and its ions at that structure, its Hartree–Fock orbitals and its dipole in small fields, in PySCF, 2 runs (3 to 5 atoms): 64 to 92 s each on 4 vCPUs (AMD EPYC).", "ωB97X-D3(BJ) relaxations of a cation, with its vibrations, and its single points in four functionals and with spin–orbit coupling, in PySCF, 2 runs (3 to 5 atoms): 71 to 102 s each on 4 vCPUs (AMD EPYC).", "ωB97X-D3(BJ) relaxations of an anion, with its vibrations, and its single points in four functionals and with spin–orbit coupling, in PySCF, 2 runs (3 to 5 atoms): 67 to 70 s each on 4 vCPUs (AMD EPYC).", "search over shapes, conformers and spins, with the learned potential OrbMol-v2 (14 atoms): 28 s on 4 vCPUs (Intel Xeon)."]}